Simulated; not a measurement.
{"formula": "Nb3Mn3C", "space_group": "I4_1md", "property": "Bader charges", "method": {"name": "r²SCAN, with Bader's analysis of the density", "program": "our DFT code", "known_error": "In our tests on over 100 crystals, our DFT code's and VASP's mean charges of an element differed by 0.01 e in the median, and by about 0.3 e at most, in perchlorates, where our DFT code's match a calculation with all the electrons."}, "notes": ["Sites are numbered by element in the order of the structure's list, and are given only where an element's atoms differ by 0.05 e or more.", "A Bader charge is not an oxidation state: in a salt it's usually smaller, and in an alloy it also counts how the atoms share the space.", "Our own script averages the atoms' charges, and gives any maximum of the density on a bond between two like atoms of a non-metal or metalloid to those atoms.", "Electrons between the atoms, as in an electride, count as an atom's unless the density has a maximum there.", "The remaining notes are on the crystal's structure and ground state.", "A non-collinear magnetic order, of which none was calculated, may be lower.", "r²SCAN can give a metal moments that are too large, or that the real one lacks, and can choose the wrong order.", "r²SCAN's large moments on Mn made several metals' volumes over 5% too large in our tests."], "structure": {"cell": {"a": 8.279, "c": 11.704}, "sites": [["Nb", "4a", 0, 0, 0], ["Nb", "4a", 0, 0, 0.3796], ["Nb", "16c", 0.1852, 0.1876, 0.1788], ["Mn", "8b", 0, 0.168, 0.5944], ["Mn", "8b", 0, 0.2384, 0.8101], ["Mn", "8b", 0, 0.3407, 0.0035], ["C", "8b", 0, 0.2463, 0.3052]], "relaxed_in": "r²SCAN", "starting_structure": "a calculated one from the Alexandria database"}, "values": {"mean_charges_e": {"Nb": 0.97, "Mn": -0.32, "C": -1.96}, "charges_of_unlike_sites_e": {"Nb1": 0.9, "Nb2": 0.99, "Nb3": 0.98}, "mean_basin_volumes_Å3": {"Nb": 15.0, "Mn": 14.5, "C": 11.5}}, "ground_state": {"method": "r²SCAN", "program": "our DFT code", "energy_above_hull_meV_per_atom": 0, "magnetic_order": "ferrimagnetic"}, "notes_on_the_results": {"notes": ["The remaining notes are on the crystal's structure and ground state.", "The crystal's relaxation began in space group Fd-3m with 28 atoms in the primitive cell, and didn't keep that symmetry."]}, "run_times": {"this_property": ["Our DFT code, r²SCAN single point with Bader charges (28 atoms, 6×6×6 k-mesh, spin-polarised): 4.1 min on 16 vCPUs (Intel Xeon)."]}}